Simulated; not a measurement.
{"formula": "C28H20Br2HgN8O2", "space_group": "P-1", "property": "Bader charges", "method": {"name": "r²SCAN+rVV10, with Bader's analysis of the density", "program": "our DFT code", "known_error": "In our tests on over 100 crystals, our DFT code's and VASP's mean charges of an element differed by 0.01 e in the median, and by about 0.3 e at most, in perchlorates, where our DFT code's match a calculation with all the electrons."}, "notes": ["Sites are numbered by element in the order of the structure's list, and are given only where an element's atoms differ by 0.05 e or more.", "A Bader charge is not an oxidation state: in a salt it's usually smaller, and in an alloy it also counts how the atoms share the space.", "Our own script averages the atoms' charges, and gives any maximum of the density on a bond between two like atoms of a non-metal or metalloid to those atoms.", "The values leave out spin–orbit coupling.", "The remaining notes are on the crystal's structure and ground state.", "The gap in r²SCAN+rVV10 is typically 20 to 30% too narrow, by our tests."], "caution": "The crystal's structure or ground state is in some doubt; see the notes after the results.", "values": {"mean_charges_e": {"Hg": 0.82, "C": 0.37, "O": -1.22, "N": -1.3, "H": 0.13, "Br": -0.47}, "charges_of_unlike_sites_e": {"C1": 0.56, "C2": -0.02, "C3": 0.0, "C4": 1.03, "C5": 0.57, "C6": 0.51, "C7": 1.55, "C8": -0.03, "C9": -0.03, "C10": -0.01, "C11": 0.55, "C12": -0.03, "C13": -0.03, "C14": 0.58, "H1": 0.47, "H2": 0.06, "H3": 0.06, "H4": 0.13, "H5": 0.11, "H6": 0.11, "H7": 0.11, "H8": 0.04, "H9": 0.06, "H10": 0.13}, "mean_basin_volumes_Å3": {"Hg": 20.5, "C": 9.5, "O": 17.8, "N": 14.9, "H": 5.9, "Br": 37.2}}, "structure": {"cell": {"a": 3.8, "b": 12.009, "c": 14.173, "alpha": 99.27, "beta": 90.89, "gamma": 90.61}, "sites": [["Hg", "1a", 0, 0, 0], ["C", "2i", -0.0024, 0.8959, 0.6616], ["C", "2i", 0.0158, 0.5637, 0.8015], ["C", "2i", 0.0369, 0.4776, 0.7216], ["C", "2i", 0.0421, 0.3037, 0.5709], ["C", "2i", 0.0741, 0.0953, 0.2415], ["C", "2i", 0.1016, 0.6321, 0.2733], ["C", "2i", 0.1281, 0.2075, 0.4042], ["C", "2i", 0.1332, 0.458, 0.1156], ["C", "2i", 0.1922, 0.4943, 0.6354], ["C", "2i", 0.1998, 0.4078, 0.5597], ["C", "2i", 0.1856, 0.0793, 0.7841], ["C", "2i", 0.2459, 0.6524, 0.1865], ["C", "2i", 0.2612, 0.5671, 0.1095], ["C", "2i", 0.2711, 0.0676, 0.6877], ["O", "2i", 0.3143, 0.2773, 0.3738], ["N", "2i", 0.0174, 0.2131, 0.4955], ["N", "2i", 0.0203, 0.9971, 0.8191], ["N", "2i", 0.1011, 0.717, 0.3494], ["N", "2i", 0.177, 0.9758, 0.6264], ["H", "2i", 0.1246, 0.8547, 0.4912], ["H", "2i", 0.1226, 0.6467, 0.7965], ["H", "2i", 0.1495, 0.3911, 0.0546], ["H", "2i", 0.2079, 0.1627, 0.2131], ["H", "2i", 0.2536, 0.1546, 0.8344], ["H", "2i", 0.3055, 0.5762, 0.63], ["H", "2i", 0.3144, 0.4175, 0.4924], ["H", "2i", 0.3432, 0.7363, 0.1818], ["H", "2i", 0.3736, 0.5843, 0.0435], ["H", "2i", 0.4214, 0.1331, 0.661], ["Br", "2i", 0.5657, 0.1709, 0.0259]], "relaxed_in": "r²SCAN+rVV10", "starting_structure": "a measured one from the Crystallography Open Database"}, "ground_state": {"method": "r²SCAN+rVV10", "program": "our DFT code", "energy_above_hull_meV_per_atom": 231, "magnetic_order": "none"}, "notes_on_the_results": {"notes": ["The remaining notes are on the crystal's structure and ground state.", "The crystal's relaxation moved far from the starting structure.", "Its volume ends 7% smaller than in the measured structure from which it began. The calculation leaves out thermal and zero-point expansion."]}, "run_times": {"this_property": ["Our DFT code, r²SCAN+rVV10 single point with Bader charges (61 atoms, 72 k-points): 54 s on 16 vCPUs (Intel Xeon)."]}}